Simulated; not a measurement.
{"formula": "Ti3Sb2(PO4)6", "space_group": "R3", "property": "Bader charges", "method": {"name": "r²SCAN, with Bader's analysis of the density", "program": "our DFT code", "known_error": "In our tests on over 100 crystals, our DFT code's and VASP's mean charges of an element differed by 0.01 e in the median, and by about 0.3 e at most, in perchlorates, where our DFT code's match a calculation with all the electrons."}, "notes": ["Sites are numbered by element in the order of the structure's list, and are given only where an element's atoms differ by 0.05 e or more.", "A Bader charge is not an oxidation state: in a salt it's usually smaller, and in an alloy it also counts how the atoms share the space.", "Our own script averages the atoms' charges, and gives any maximum of the density on a bond between two like atoms of a non-metal or metalloid to those atoms.", "The values leave out spin–orbit coupling.", "The remaining notes are on the crystal's structure and ground state.", "The gap in r²SCAN is typically 20 to 30% too narrow, by our tests."], "structure": {"cell": {"a": 8.398, "c": 22.856}, "sites": [["Ti", "3a", 0, 0, 0], ["Ti", "3a", 0, 0, 0.2062], ["Ti", "3a", 0, 0, 0.5249], ["Sb", "3a", 0, 0, 0.3751], ["Sb", "3a", 0, 0, 0.8193], ["P", "9b", -0.0024, 0.3554, 0.9469], ["P", "9b", 0.0156, 0.7242, 0.1049], ["O", "9b", 0.0008, 0.4543, 0.0015], ["O", "9b", 0.0162, 0.8365, 0.4447], ["O", "9b", 0.052, 0.833, 0.049], ["O", "9b", 0.0502, 0.8427, 0.158], ["O", "9b", 0.0718, 0.8494, 0.7713], ["O", "9b", 0.1546, 0.4748, 0.2312], ["O", "9b", 0.1817, 0.4565, 0.621], ["O", "9b", 0.1874, 0.4502, 0.9174]], "relaxed_in": "r²SCAN", "starting_structure": "a calculated one from the Alexandria database"}, "values": {"mean_charges_e": {"Ti": 2.44, "Sb": 2.1, "P": 3.89, "O": -1.45}, "charges_of_unlike_sites_e": {"Ti1": 2.47, "Ti2": 2.47, "Ti3": 2.38, "O1": -1.49, "O2": -1.49, "O3": -1.49, "O4": -1.48, "O5": -1.45, "O6": -1.35, "O7": -1.42, "O8": -1.45}, "mean_basin_volumes_Å3": {"Ti": 7.1, "Sb": 20.6, "P": 2.8, "O": 15.9}}, "ground_state": {"method": "r²SCAN", "program": "our DFT code", "energy_above_hull_meV_per_atom": 70, "magnetic_order": "none"}, "run_times": {"this_property": ["Our DFT code, r²SCAN single point with Bader charges (35 atoms, 98 k-points): 32 s on 16 vCPUs (AMD EPYC)."]}}